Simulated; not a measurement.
{"formula": "PbYCuSe2S", "space_group": "Cmcm", "property": "band gap", "method": {"name": "HSE06, without phonons or spin–orbit coupling, but for the values that name the coupling", "program": "dft", "known_error": "In our tests on 56 compounds of Tl, Pb or Bi, HSE06 without spin–orbit coupling missed the measured gap by 0.5 eV on average, and was usually too wide."}, "notes": ["The change that spin–orbit coupling makes to the gap is from HSE06 made self-consistent with it.", "In our tests on 16 gaps under 4 eV, HSE06 with the coupling was 0.2 eV narrower than measured on average, and it can be 1 eV narrower in an ionic crystal.", "Coordinates of k are in the reciprocal axes of the conventional cell."], "structure": {"cell": {"a": 4.019, "b": 13.428, "c": 10.286}, "sites": [["Pb", "4c", 0, 0.2564, 0.25], ["Y", "4a", 0, 0, 0], ["Cu", "4c", 0, 0.5255, 0.25], ["Se", "8f", 0, 0.3576, 0.5664], ["S", "4c", 0, 0.9294, 0.25]], "relaxed_in": "r²SCAN", "starting_structure": "a calculated one from the Open Quantum Materials Database"}, "values": {"band_gap_eV": 2.35, "gap_type": "indirect", "valence_top_at": "Γ", "conduction_bottom_at": "zone-boundary point k = (0, 1, 0)", "least_direct_gap_eV": 2.48, "least_direct_gap_at": "zone-boundary point k = (0, 1, 0)", "band_gap_with_spin_orbit_eV": 1.96, "least_direct_gap_with_spin_orbit_eV": 2.21}, "ground_state": {"method": "r²SCAN", "program": "dft", "energy_above_hull_meV_per_atom": 12, "band_gap_eV": 1.8, "band_gap_with_spin_orbit_eV": 1.38, "magnetic_order": "none"}, "run_times": {"this_property": ["HSE06 single point with band energies, 2 runs (12 atoms): 16 s (20 k-points, bands at 1 k-point) and 35 s (48 k-points, bands at 2 k-points) on 16 vCPUs (Intel Xeon).", "HSE06+SOC single point with band energies (12 atoms, 20 k-points, bands at 1 k-point): 1.7 min on 32 vCPUs (Intel Xeon).", "Together these used 68 vCPU-minutes."]}}